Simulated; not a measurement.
{"formula": "La2BiO5", "space_group": "C2", "property": "band gap", "method": {"name": "HSE06, without phonons or spin–orbit coupling, but for the values that name the coupling", "program": "dft", "known_error": "In our tests on 150 semiconductors to which it gave 1 to 4 eV, HSE06 missed the measured gap by 0.3 eV on average, and was up to about 1 eV too narrow in ionic ones."}, "notes": ["HSE06's band edges were sought on its k-mesh, at points where the ground state's bands lie at or near their edges, and where its own levels pointed to a narrower gap. So a place that symmetry doesn't fix is usually taken from those bands, and is only rough.", "The change that spin–orbit coupling makes to the gap is from HSE06 made self-consistent with it.", "Coordinates of k are in the reciprocal axes of the conventional cell."], "structure": {"cell": {"a": 5.684, "b": 17.007, "c": 5.613, "beta": 93.78}, "sites": [["La", "2a", 0, 0, 0], ["La", "2a", 0, 0.3247, 0], ["La", "2a", 0, 0.6618, 0], ["La", "2b", 0, 0.1633, 0.5], ["Bi", "2b", 0, 0.5115, 0.5], ["Bi", "2b", 0, 0.8074, 0.5], ["O", "4c", 0.1604, 0.4259, 0.7336], ["O", "4c", 0.2351, 0.7451, 0.2615], ["O", "4c", 0.2383, 0.585, 0.7373], ["O", "4c", 0.248, 0.5518, 0.2616], ["O", "4c", 0.2495, 0.2531, 0.2448]], "relaxed_in": "r²SCAN", "starting_structure": "a calculated one from the Materials Project"}, "values": {"band_gap_eV": 2.01, "gap_type": "indirect", "valence_top_at": "near k = (0.52, 0, 0.42)", "conduction_bottom_at": "zone-boundary point k = (0, 1, 0)", "least_direct_gap_eV": 2.5, "least_direct_gap_at": "near k = (0.2, 0.87, −0.2)", "band_gap_with_spin_orbit_eV": 2.02, "least_direct_gap_with_spin_orbit_eV": 2.46}, "ground_state": {"method": "r²SCAN", "program": "dft", "energy_above_hull_meV_per_atom": 109, "band_gap_eV": 1.3, "band_gap_with_spin_orbit_eV": 1.32, "magnetic_order": "none"}, "notes_on_the_results": {"notes": ["The remaining notes are on the crystal's structure and ground state.", "The crystal's relaxation began in space group P1 with 16 atoms in the primitive cell, and ended within 0.03 Å of the higher symmetry of space group C2."]}, "run_times": {"this_property": ["HSE06 single point with band energies (16 atoms, 75 k-points, bands at 8 k-points): 75 s on 32 vCPUs (AMD EPYC).", "HSE06 single point with band energies (16 atoms, 12 k-points, bands at 3 k-points): 25 s on 16 vCPUs (AMD EPYC).", "HSE06+SOC single point with band energies (16 atoms, 12 k-points, bands at 3 k-points): 2.7 min on 16 vCPUs (AMD EPYC).", "Together these used 90 vCPU-minutes."]}}